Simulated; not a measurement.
{"material": "amorphous SiO₂/largely crystalline HfO₂ with an oxide layer of 50% Li and 50% Sr", "family": "dipole layers between amorphous silica and largely crystalline hafnia", "design": {"dopant": "Sr", "codopant": "Li", "share": 50}, "added_cations_1e14_per_cm2": {"Li": 3.63, "Sr": 3.63}, "method": "Learned potentials made this structure. NEP89 quenched the two films, and PET-MAD relaxed them, and then, with every mass set to 25 u, melted the middle of the stack at 5000 K, held it at 3200 K for 4.5 ps, cooled it to 1400 K in 9 ps and then to 100 K, and relaxed it. r²SCAN at 500 eV (PAW, Γ point, dipole correction) then relaxed it for up to 12 steps, towards 0.12 eV/Å. Atoms tagged 0 stayed where the potentials put them, and those tagged 2 moved as one body. The undoped stacks' and crystalline oxides' values were calculated beforehand in the DFT code, with the same PAW files. A threshold shift is the vacuum step of a blank, which is the same stack with a layer of HfO₂, less this stack's.", "check_against_measurements": "This method missed its check: for six elements, differences between mean shifts were 0.32 V off, where 0.25 was allowed and predicting no change gives 0.44. That supports a large change's direction, and not its size. The other quantities are unchecked. No measured shift was compared for Li. Measured with Sr alone, in other stacks: the most negative of five caps of unknown dose (Kirsch et al., Applied Physics Letters, 2008), whose shifts were 0.25 to 0.6 V in size (Sivasubramani et al., VLSI Symposium 2007).", "limits": "There is no silicon channel, gate metal or fixed charge, and the layer was put at the interface by hand. The potentials have no explicit long-range electrostatics. PET-MAD's energies favour large dipoles more than r²SCAN's do, so it probably exaggerates differences between layers. The slab's free faces can set its gap. The melt's height is fixed by an assumed volume for each oxide, which the added thickness mostly repeats.", "note": "This is one small glass. Its step scatters from glass to glass by 0.6 to 1.2 V, depending on the layer, so only the mean of many is a prediction. A state's shares are as the DFT code divides it among the atoms, and another division would give other shares.", "zero_of_the_shifts": "The blank only adds HfO₂ to HfO₂, which should shift nothing, yet its vacuum step lies 0.26 ± 0.05 V from that of the stack with no layer, for an unknown cause. So the zero of these shifts is unsure by about that much, and those from the blank were mostly more negative than the measured ones.", "threshold_shift_of_all_cells_V": {"mean": -0.884, "standard_error": 0.082, "cells": 128, "mean_from_the_stack_with_no_layer": -0.619}, "r2SCAN": {"vacuum_step_hafnia_less_silica_eV": -2.034, "slab_gap_eV": 3.409, "highest_filled_state_shares": {"O": 0.95, "Si": 0.03, "Hf": 0.0, "Sr": 0.01, "Li": 0.01}, "lowest_empty_state_shares": {"O": 0.39, "Si": 0.0, "Hf": 0.61, "Sr": 0.0, "Li": 0.0}, "threshold_shift_V": 1.287, "largest_force_left_eV_per_angstrom": 0.161, "dopants": {"Li": {"effective_coordination_number": 2.95, "oxygen_bond_angstrom": 1.944, "share_of_its_oxygens_on_Si": 0.46, "share_of_its_oxygens_on_Hf": 0.54}, "Sr": {"effective_coordination_number": 5.81, "oxygen_bond_angstrom": 2.574, "share_of_its_oxygens_on_Si": 0.59, "share_of_its_oxygens_on_Hf": 0.59}}, "Si_O_Si_bridges": 42, "oxygens_on_one_Si": 12, "O_O_bonds": 0}, "structure_from_the_learned_potentials": {"cell_angstrom": [10.5, 10.5, 28.0], "elements": "O Si Si O Si Si O O O O O O O O Si Si O Si O O Si O Si O O O O O O O O O Si Si Si Si O Si O O O O O O O O O Si Si Si O O Si O Si Si Si O O Si O Si O O O O O O O O Si O O O O Hf O Hf Hf O O Hf O O Hf O O O O O O O O O Hf O O O O Hf Hf O Hf Hf Hf O O Hf O Hf O O Hf Hf Hf O Hf O Hf Hf O Hf O O O O O O O O O O O O Hf O O Hf O O Hf Hf O O Sr O Li O Li Sr O Sr O O Sr Li O Li", "tags": "00111101010010011110101010000111100000111001111110000100010111100000100121211221211121122222111212121221122221222221121211111112212111122221121211111111111111", "positions_angstrom": [[3.792, 8.636, 7.507], [7.759, 6.128, 5.774], [9.773, 1.042, 9.222], [7.648, 9.638, 11.286], [10.446, 8.764, 8.718], [1.569, 10.285, 10.688], [2.529, 9.743, 5.578], [4.046, 5.025, 9.698], [0.84, 8.974, 7.381], [9.681, 7.372, 8.788], [9.82, 1.981, 7.91], [0.315, 0.647, 5.89], [0.883, 8.903, 10.059], [5.934, 2.507, 5.484], [5.158, 8.145, 8.248], [8.062, 0.696, 11.676], [8.616, 6.548, 11.931], [3.173, 1.244, 8.897], [9.071, 0.541, 12.926], [5.305, 6.587, 7.866], [3.505, 3.778, 10.671], [7.894, 6.068, 7.385], [5.603, 8.659, 13.527], [7.062, 10.428, 5.438], [7.288, 4.365, 11.675], [6.581, 5.103, 5.326], [7.075, 1.338, 7.636], [5.059, 8.904, 5.2], [7.426, 7.683, 5.365], [5.477, 8.311, 9.824], [5.244, 9.393, 12.11], [6.447, 2.862, 9.655], [8.809, 5.061, 11.36], [0.003, 4.905, 5.913], [1.467, 10.311, 6.663], [2.9, 5.617, 5.707], [6.392, 8.9, 7.506], [5.436, 4.038, 5.791], [4.214, 8.878, 14.377], [6.891, 9.391, 14.226], [8.708, 1.441, 10.374], [0.161, 3.307, 5.76], [8.515, 2.015, 5.587], [4.824, 3.335, 11.565], [1.406, 10.269, 12.246], [2.994, 2.682, 9.566], [2.345, 3.922, 11.709], [6.381, 3.086, 11.265], [6.07, 1.522, 8.853], [7.073, 1.446, 6.017], [10.377, 5.223, 7.512], [4.625, 1.343, 8.215], [3.629, 8.592, 5.871], [8.859, 5.049, 9.696], [6.535, 8.962, 5.867], [9.963, 1.967, 6.29], [4.356, 5.309, 8.131], [5.643, 7.048, 13.46], [9.2, 5.596, 5.192], [2.841, 3.974, 15.238], [3.041, 0.064, 10.03], [6.09, 9.494, 10.755], [9.421, 10.024, 8.751], [1.372, 5.433, 5.239], [4.016, 4.548, 5.12], [2.956, 5.472, 7.332], [5.168, 4.098, 7.406], [2.117, 0.875, 7.736], [0.67, 1.041, 10.059], [3.246, 7.139, 5.299], [9.157, 5.873, 8.365], [6.011, 0.353, 9.942], [4.218, 7.531, 22.88], [0.651, 4.381, 19.112], [0.72, 10.345, 22.835], [6.134, 10.083, 18.609], [4.298, 9.258, 19.218], [0.72, 3.725, 21.345], [4.22, 8.977, 21.358], [1.588, 7.303, 14.946], [5.972, 5.14, 20.864], [2.472, 5.222, 18.689], [7.789, 9.057, 19.268], [7.864, 1.02, 18.624], [4.219, 3.724, 21.347], [7.652, 3.873, 19.214], [3.848, 2.649, 15.405], [5.972, 10.39, 20.874], [0.719, 5.091, 22.82], [7.717, 10.344, 22.835], [7.722, 5.092, 22.82], [2.47, 5.139, 20.864], [2.8, 4.328, 16.915], [6.882, 1.755, 12.102], [2.555, 8.496, 18.579], [7.717, 2.287, 22.876], [1.987, 9.328, 16.867], [7.717, 7.532, 22.879], [5.926, 3.963, 17.216], [5.968, 6.387, 22.45], [8.905, 10.471, 14.864], [4.217, 2.285, 22.878], [0.72, 8.978, 21.36], [3.221, 7.03, 13.852], [9.239, 5.091, 18.47], [2.47, 2.61, 21.063], [9.47, 7.864, 21.069], [7.719, 8.978, 21.359], [9.468, 10.391, 20.879], [5.872, 5.314, 18.773], [5.968, 7.864, 21.067], [2.469, 10.391, 20.876], [9.469, 6.385, 22.45], [9.468, 1.143, 22.459], [2.469, 6.386, 22.45], [9.739, 6.336, 16.876], [9.425, 10.271, 18.833], [0.719, 2.287, 22.875], [7.491, 2.545, 17.392], [5.969, 1.139, 22.457], [9.864, 9.744, 16.919], [0.346, 7.874, 16.279], [1.639, 6.871, 17.915], [4.099, 3.83, 19.204], [7.459, 6.276, 18.216], [1.353, 3.621, 14.819], [2.748, 1.386, 17.724], [9.468, 2.612, 21.065], [4.223, 10.343, 22.832], [0.235, 1.253, 18.448], [4.22, 5.09, 22.821], [4.168, 6.464, 18.696], [0.755, 9.09, 19.28], [9.09, 3.711, 17.038], [1.098, 0.67, 16.792], [9.47, 5.139, 20.863], [5.967, 2.611, 21.064], [7.718, 3.726, 21.346], [2.47, 7.865, 21.068], [10.014, 4.263, 12.011], [4.155, 2.741, 17.432], [2.469, 1.142, 22.458], [7.709, 1.336, 15.759], [0.719, 7.531, 22.879], [10.482, 8.109, 12.493], [6.162, 9.194, 16.939], [1.994, 1.29, 19.475], [3.584, 5.2, 14.529], [1.23, 5.251, 11.941], [0.753, 2.287, 12.758], [9.492, 8.473, 14.824], [7.365, 7.384, 15.938], [0.151, 0.962, 15.083], [2.123, 6.914, 12.329], [5.294, 0.429, 15.314], [10.378, 4.275, 15.731], [5.573, 1.353, 17.629], [6.768, 6.181, 12.297]]}, "structure_after_r2SCAN": {"cell_angstrom": [10.5, 10.5, 28.0], "elements": "O Si Si O Si Si O O O O O O O O Si Si O Si O O Si O Si O O O O O O O O O Si Si Si Si O Si O O O O O O O O O Si Si Si O O Si O Si Si Si O O Si O Si O O O O O O O O Si O O O O Hf O Hf Hf O O Hf O O Hf O O O O O O O O O Hf O O O O Hf Hf O Hf Hf Hf O O Hf O Hf O O Hf Hf Hf O Hf O Hf Hf O Hf O O O O O O O O O O O O Hf O O Hf O O Hf Hf O O Sr O Li O Li Sr O Sr O O Sr Li O Li", "tags": "00111101010010011110101010000111100000111001111110000100010111100000100121211221211121122222111212121221122221222221121211111112212111122221121211111111111111", "positions_angstrom": [[3.792, 8.636, 7.507], [7.759, 6.128, 5.774], [9.738, 1.048, 9.223], [7.58, 9.712, 11.395], [10.451, 8.771, 8.728], [1.534, 10.324, 10.731], [2.529, 9.743, 5.578], [4.023, 5.056, 9.694], [0.84, 8.974, 7.381], [9.692, 7.372, 8.793], [9.82, 1.981, 7.91], [0.315, 0.647, 5.89], [0.859, 8.957, 10.08], [5.934, 2.507, 5.484], [5.158, 8.145, 8.248], [7.953, 0.821, 11.668], [8.512, 6.619, 11.891], [3.16, 1.269, 8.9], [8.928, 0.752, 12.958], [5.305, 6.587, 7.866], [3.387, 3.849, 10.645], [7.894, 6.068, 7.385], [5.43, 8.978, 13.564], [7.062, 10.428, 5.438], [7.093, 4.502, 11.647], [6.581, 5.103, 5.326], [7.075, 1.338, 7.636], [5.059, 8.904, 5.2], [7.426, 7.683, 5.365], [5.485, 8.333, 9.822], [5.109, 9.46, 12.044], [6.366, 2.916, 9.645], [8.646, 5.124, 11.328], [0.003, 4.905, 5.913], [1.467, 10.311, 6.663], [2.9, 5.617, 5.707], [6.392, 8.9, 7.506], [5.436, 4.038, 5.791], [3.946, 9.095, 14.268], [6.452, 10.086, 14.259], [8.637, 1.468, 10.342], [0.161, 3.307, 5.76], [8.515, 2.015, 5.587], [4.673, 3.349, 11.567], [1.368, 10.353, 12.3], [2.938, 2.713, 9.554], [2.198, 4.097, 11.636], [6.238, 3.189, 11.241], [6.065, 1.556, 8.843], [7.073, 1.446, 6.017], [10.377, 5.223, 7.512], [4.625, 1.343, 8.215], [3.629, 8.592, 5.871], [8.774, 5.068, 9.681], [6.535, 8.962, 5.867], [9.963, 1.967, 6.29], [4.356, 5.309, 8.131], [5.988, 7.5, 13.76], [9.2, 5.596, 5.192], [2.24, 4.509, 15.211], [3.006, 0.12, 10.066], [6.05, 9.53, 10.756], [9.405, 10.023, 8.762], [1.372, 5.433, 5.239], [4.016, 4.548, 5.12], [2.956, 5.472, 7.332], [5.168, 4.098, 7.406], [2.117, 0.875, 7.736], [0.609, 1.068, 10.103], [3.246, 7.139, 5.299], [9.157, 5.873, 8.365], [6.052, 0.383, 9.932], [3.462, 8.134, 22.907], [-0.092, 4.922, 19.158], [-0.036, 10.948, 22.862], [5.392, 10.654, 18.614], [3.559, 9.832, 19.242], [-0.036, 4.328, 21.372], [3.464, 9.58, 21.385], [0.903, 7.892, 14.931], [5.216, 5.743, 20.89], [1.722, 5.705, 18.67], [7.038, 9.631, 19.295], [7.158, 1.575, 18.609], [3.463, 4.327, 21.374], [6.909, 4.428, 19.235], [3.236, 3.181, 15.407], [5.216, 10.993, 20.9], [-0.037, 5.693, 22.847], [6.962, 10.947, 22.861], [6.966, 5.694, 22.847], [1.714, 5.742, 20.891], [2.05, 4.814, 16.888], [6.773, 1.874, 12.074], [1.857, 8.94, 18.664], [6.961, 2.89, 22.903], [1.319, 9.828, 16.948], [6.961, 8.134, 22.906], [5.208, 4.517, 17.235], [5.213, 6.99, 22.477], [8.318, 10.984, 14.895], [3.462, 2.888, 22.905], [-0.036, 9.581, 21.387], [2.54, 7.552, 13.936], [8.513, 5.637, 18.474], [1.714, 3.213, 21.09], [8.714, 8.467, 21.095], [6.964, 9.581, 21.386], [8.712, 10.993, 20.905], [5.127, 5.859, 18.8], [5.213, 8.466, 21.094], [1.713, 10.994, 20.903], [8.713, 6.988, 22.477], [8.712, 1.746, 22.486], [1.713, 6.989, 22.477], [8.975, 7.053, 17.074], [8.688, 10.808, 18.864], [-0.036, 2.89, 22.902], [6.785, 3.097, 17.373], [5.213, 1.742, 22.484], [9.178, 10.314, 16.935], [-0.312, 8.428, 16.34], [0.936, 7.358, 17.896], [3.36, 4.377, 19.214], [6.701, 6.825, 18.311], [0.844, 4.149, 14.58], [2.065, 1.943, 17.797], [8.713, 3.214, 21.092], [3.468, 10.946, 22.859], [-0.459, 1.777, 18.559], [3.465, 5.693, 22.847], [3.384, 7.021, 18.754], [0.015, 9.592, 19.299], [8.377, 4.283, 17.02], [0.432, 1.181, 16.929], [8.714, 5.742, 20.89], [5.212, 3.214, 21.091], [6.962, 4.329, 21.373], [1.714, 8.468, 21.095], [9.783, 4.258, 12.003], [3.475, 3.279, 17.428], [1.713, 1.744, 22.485], [7.086, 1.907, 15.753], [-0.036, 8.134, 22.906], [9.974, 8.423, 12.55], [5.43, 9.758, 16.956], [1.281, 1.887, 19.538], [3.047, 5.786, 14.655], [0.994, 5.375, 12.061], [0.608, 2.436, 12.675], [8.901, 9.006, 14.868], [6.784, 7.927, 16.093], [-0.488, 1.705, 15.266], [1.615, 7.17, 12.38], [4.681, 0.898, 15.242], [9.678, 3.879, 15.434], [4.882, 1.893, 17.587], [6.766, 6.39, 12.53]]}, "run_times": ["melt and quench of 2 cells with the learned potential PET-MAD, 64 runs (158 atoms): 2,682 to 5,552 s each on 4 vCPUs (AMD EPYC, Intel Xeon).", "r²SCAN relaxation, 128 runs (158 atoms): 75 to 1,528 s each on 16 vCPUs (AMD EPYC, Intel Xeon).", "HSE06 single point, 4 runs (158 atoms): 374 to 922 s each on 16 vCPUs (AMD EPYC, Intel Xeon)."]}